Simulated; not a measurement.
{"formula": "C8H10Cl2MnN4O2", "space_group": "C2/c", "property": "magnetic ground state among collinear orders", "method": {"name": "r²SCAN+rVV10", "program": "dft", "known_error": "On insulators without a U in our tests, it told rightly whether a magnet has a net moment or is an antiferromagnet in 124 of 135, missed measured ordered moments by 0.4 μB on average, and gave an order to 9 of 22 that really have none. Its competing phases and elements may have used one too. Put on one zero, their energies agreed within 0.13 meV per atom in nine of ten, but about one magnetic run in fifty ended in another state."}, "notes": ["The moments are spins alone, and a site's is that within a sphere whose radius is about 0.4 of its atom's shortest bond.", "Without a U, the gap in r²SCAN+rVV10 of a compound with moments on an open d shell can be several times too narrow."], "caution": "Some of these results are doubtful; see the notes after them.", "structure": {"cell": {"a": 17.497, "b": 7.918, "c": 9.915, "beta": 123.67}, "sites": [["Mn", "4e", 0, 0.2191, 0.25], ["C", "8f", 0.0443, 0.0375, 0.5632], ["C", "8f", 0.1612, 0.2192, 0.631], ["C", "8f", 0.1628, 0.0488, 0.8279], ["C", "8f", 0.206, 0.1691, 0.7914], ["O", "8f", 0.0774, 0.2726, 0.9482], ["N", "8f", 0.0815, 0.0165, 0.2139], ["N", "8f", 0.0806, 0.1524, 0.5159], ["H", "8f", 0.0757, 0.3571, 0.8754], ["H", "8f", 0.0803, 0.3383, 0.0338], ["H", "8f", 0.1894, 0.3132, 0.5907], ["H", "8f", 0.1939, 0.0023, 0.9504], ["H", "8f", 0.2273, 0.2804, 0.1163], ["Cl", "8f", 0.1146, 0.4212, 0.2806]], "relaxed_in": "r²SCAN+rVV10", "starting_structure": "a measured one from the Crystallography Open Database"}, "values": {"magnetic_order": "antiferromagnetic", "kind_of_order_is_decided_in_this_method": true, "net_moment_μB_per_formula_unit": 0.0, "site_moments_μB": {"Mn": [4.23, -4.23], "Cl": [0.04, -0.04]}, "list_of_orders": [{"order": "the ground state's order (spins opposed in all of the Mn–Mn pairs at 6.05 Å, all at 6.66 Å and all at 7.30 Å)", "energy_meV_per_magnetic_atom": -4.6}, {"order": "spins opposed in all of the Mn–Mn pairs at 6.05 Å, all at 6.66 Å and none at 7.30 Å", "energy_meV_per_magnetic_atom": -4.6}, {"order": "spins opposed in all of the Mn–Mn pairs at 6.05 Å, none at 6.66 Å and half at 7.30 Å", "energy_meV_per_magnetic_atom": -4.4}, {"order": "spins opposed in half of the Mn–Mn pairs at 6.05 Å, half at 6.66 Å and all at 7.30 Å", "energy_meV_per_magnetic_atom": -2.4}, {"order": "parallel spins", "energy_meV_per_magnetic_atom": 0}]}, "ground_state": {"method": "r²SCAN+rVV10", "program": "dft", "energy_above_hull_meV_per_atom": 200}, "notes_on_the_results": {"notes": ["By their coarse meshes of k-points, the list's energies can be several meV off.", "Its volume ends 6% smaller than in the measured structure from which it began. The calculation leaves out thermal and zero-point expansion.", "Spins are opposed in all of the Mn–Mn pairs at 6.05 Å and in all at 6.66 Å. The spins form alternating (001) layers, 4.1 Å apart. With its spins parallel, the net moment is 5.00 μB per formula unit, which counts the spin outside the spheres too.", "This is the lowest state found from nine collinear starts. The list's distances and energies, per Mn, are from rougher runs with fewer k-points, on the structure relaxed from parallel spins. With the full k-points, and relaxed only where that promised a gain, this state lies 4.6 meV per Mn below parallel spins. Relaxing this order promised next to no gain, so its structure is the one to which the parallel start relaxed. The list leaves out further states, from −2.3 up."]}}